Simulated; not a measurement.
{"what": "The least recoil energy that knocks HfCl₅ off a surface, as in sputtering and in the ion step of plasma atomic layer etching", "surface": "bare monoclinic HfO₂(-111), then modified (added HCl: 14 in the cell, or 10.7 per nm²)", "kick": "It's given to the group HfCl₅, led by its Hf, along the outward normal. All its atoms get the same velocity, whereas a real collision usually hits one. Of a recoil of the Hf alone, only 50% would be the motion of the group as a whole, so its threshold could be quite different.", "series": "Other records change the material, its ending, the modifier, its coverage, the kicked atoms or the angle.", "method": "Born–Oppenheimer molecular dynamics in plane-wave PAW DFT, with r²SCAN in VASP, a cutoff of 400 eV and no dipole correction. It has Γ alone, Gaussian smearing of 0.08 eV, whose free energy it follows, and the PAW files Cl, H, Hf_pv and O.", "search": "The kicked atoms are given one common velocity, and the rest start still, at 0 K. Velocity Verlet moves them on VASP's forces, with no thermostat and a time step that keeps each move under about 0.1 Å. As bonds stretch, the electrons are solved again from spin-polarised starts, and a lower state is taken. A trial near the threshold then goes back to about where that state became the lower. The energy that it still gains is added to the outward motion of the kicked atoms and their ligands. A trial ends once the leading atom has turned back, or has come clear, with whatever it carries, by 2.5 Å more than the covalent radii's sum and at least 4 Å, or by 0.8 Å less once it's over the whole slab and pulled by under 0.2 eV/Å. One that does neither in 1.6 ps or 700 steps, or that nears the slab's next image, counts as not leaving. One that is clear counts as leaving if it has energy to spare. That is its kinetic energy along the normal, less the binding that remains and the numerical drift of the total energy, of which a hot molecule, or one with atoms that weren't kicked, is charged only its rise's share. The binding comes from the slab and the fragment calculated apart, each neutral and as it stands. Kicks are tried until one that takes it off and one that doesn't lie within 6%. That assumes that a stronger kick never does less, which can fail where the atom runs into others or can take them with it. Where that seemed likely, a weaker kick was tried too.", "limits": "This is one site and one direction, and counts only the first flight. What leaves is taken to be neutral, and the electrons stay in their lowest state that was found. Their total spin is free to change, which a real flight may be too quick for, and would then cost more. There are no vibrations, which would spread the threshold, and no spin–orbit coupling, which would lower it for a heavy open-shell atom. It isn't the ion energy at which sputtering begins, since an ion passes on only part of its energy, and that has to be turned outwards.", "check_against_measurements": "Three thresholds in r²SCAN were checked against electron-beam damage. A threshold's largest part is the energy to free an atom, which was checked by 24 elements' cohesive energies, without zero-point or spin–orbit terms. In r²SCAN those are a mean of 0.36 eV (6%) off, and the differences between elements 0.51 eV (25%), of which 94% have the right sign. The three thresholds meet the marks that were set beforehand, and those differences miss theirs, of 20%. Neither check has a surface of this sort, so it's unchecked.", "slab": "Hf₃₆Cl₁₄H₁₄O₇₂, over 131 Å². The slab was cut from the bulk crystal, with 3 trilayers, of which the lowest is held. Its back is bare and relaxed. The modified layer is the lowest, in r²SCAN+rVV10 in our DFT code, of those that learned potentials proposed after 9,160 trial structures. A plasma leaves a layer that is less ordered, and often thicker. Its lattice is r²SCAN+rVV10's, from our DFT code. Its free atoms were relaxed in r²SCAN in VASP, to a largest force of 0.04 eV/Å.", "threshold_in_r²SCAN": {"eV": 1.71, "between_eV": [1.691, 1.784], "found": "where the spare energy vanishes, by interpolation", "the_Hf_leaves_just_above_it_as": "HfCl₅(ClH)(OH₃)"}, "doubts": ["Some of these results are doubtful; see the notes after them."], "the_kicked_atoms": {"about": "In r²SCAN, before the kick. Bonds are judged by distance, up to 1.25 times the covalent radii's sum, but none is counted between a compound's cations, and only one for an H on a non-metal. Bader's charges scatter by about 0.1 e between like atoms.", "kicked_mass_Da": 355.7, "depth_of_the_Hf_under_the_highest_atom_Å": 1.96, "bonds_to_the_rest_Å": {"Hf–Cl": [2.67]}, "bonds_within_the_group_Å": {"Hf–Cl": [2.32, 2.33, 2.45, 2.49, 2.56]}, "Bader_charges_e": {"the_kicked_Hf": 2.39, "the_whole_group": -0.79, "mean_of_the_atoms_that_hold_it": {"Cl": -0.71}}, "the_slab's_gap_on_these_k_points_eV": 3.98}, "frozen_removal_energy": {"about": "The energy to take the kicked atoms far away with every atom frozen, theirs and the slab's, as single points on the r²SCAN structure. The slab and the free atoms are each neutral, and each the lowest that a few starting spins led to. The other methods start from r²SCAN's electronic states, and only rVV10 has long-range dispersion. Nothing relaxes, so it's more than a desorption energy.", "eV": {"r²SCAN": 6.95, "r²SCAN+rVV10": 7.43, "PBEsol": 6.56, "RPBE": 5.46, "HSE06": 7.02}, "the_methods": "agree that it costs energy", "spread_eV": 1.97, "spread_%_of_r²SCAN's": 28.4, "moments_in_r²SCAN_μB": {"free HfCl₅": 1, "the slab that is left": 0.88}}, "trials_in_r²SCAN": [{"kick_eV": 1.437, "outcome": "HfCl₅(ClH)(OH₃) comes clear, but would fall back, and is so stretched that it may come apart", "after_fs": 960, "steps_calculated": 640, "highest_rise_of_the_group's_centre_Å": 4.07, "kinetic_energy_along_the_normal_eV": 0.08, "binding_that_remains_eV": 0.24, "spare_eV": -0.16, "drift_of_the_total_energy_%_of_the_kick": 2.7}, {"kick_eV": 1.691, "outcome": "HfCl₅(ClH)(OH₃) comes clear, but would fall back", "after_fs": 595, "steps_calculated": 397, "highest_rise_of_the_group's_centre_Å": 3.62, "kinetic_energy_along_the_normal_eV": 0.29, "binding_that_remains_eV": 0.31, "spare_eV": -0.02, "drift_of_the_total_energy_%_of_the_kick": 1.6}, {"kick_eV": 1.784, "outcome": "HfCl₅(ClH)(OH₃) leaves", "after_fs": 564, "steps_calculated": 376, "highest_rise_of_the_group's_centre_Å": 3.64, "kinetic_energy_along_the_normal_eV": 0.37, "binding_that_remains_eV": 0.31, "spare_eV": 0.05, "drift_of_the_total_energy_%_of_the_kick": 2.2}, {"kick_eV": 1.882, "outcome": "HfCl₅(ClH)(OH₃) leaves", "after_fs": 544, "steps_calculated": 363, "highest_rise_of_the_group's_centre_Å": 3.69, "kinetic_energy_along_the_normal_eV": 0.44, "binding_that_remains_eV": 0.3, "spare_eV": 0.13, "drift_of_the_total_energy_%_of_the_kick": 1.8}, {"kick_eV": 2.164, "outcome": "HfCl₅(ClH)(OH₃) leaves", "after_fs": 492, "steps_calculated": 328, "highest_rise_of_the_group's_centre_Å": 3.8, "kinetic_energy_along_the_normal_eV": 0.66, "binding_that_remains_eV": 0.29, "spare_eV": 0.36, "drift_of_the_total_energy_%_of_the_kick": 2.7}, {"kick_eV": 3.607, "outcome": "HfCl₅(ClH)(OH₃) leaves, and is so stretched that it may come apart", "after_fs": 289, "steps_calculated": 193, "highest_rise_of_the_group's_centre_Å": 3.4, "kinetic_energy_along_the_normal_eV": 2.08, "binding_that_remains_eV": 0.31, "spare_eV": 1.75, "drift_of_the_total_energy_%_of_the_kick": 2.1}, {"kick_eV": 6.012, "outcome": "HfCl₅(OH₃) leaves", "after_fs": 333, "steps_calculated": 222, "highest_rise_of_the_group's_centre_Å": 5.23, "kinetic_energy_along_the_normal_eV": 4.22, "binding_that_remains_eV": 0.14, "spare_eV": 4.05, "drift_of_the_total_energy_%_of_the_kick": 2.1}, {"kick_eV": 10.02, "outcome": "HfCl₄(ClH)(OH₂) leaves", "after_fs": 256, "steps_calculated": 171, "highest_rise_of_the_group's_centre_Å": 5.47, "kinetic_energy_along_the_normal_eV": 7.93, "binding_that_remains_eV": 0.09, "spare_eV": 7.79, "drift_of_the_total_energy_%_of_the_kick": 1.4}], "the_slowest_flight_that_left": {"about": "In r²SCAN, after the kick of 1.784 eV. The rise, the kinetic energy and the pull are along the normal, for the centre of mass of the kicked atoms with any ligands that hung on them, less any that have broken away. Their moment is that within the PAW spheres, which hold only part of it.", "columns": ["fs", "rise_Å", "kinetic_energy_eV", "the_cell's_potential_energy_eV", "pull_back_eV_per_Å", "moment_μB"], "rows": [[53.8, 0.51, 1.42, 0.3, 0.95, 0.0], [115.3, 1.0, 1.04, 0.51, 0.46, 0.0], [185.8, 1.51, 0.88, 0.68, 0.27, 0.0], [260.8, 2.01, 0.77, 0.77, 0.24, 0.0], [341.8, 2.51, 0.63, 0.95, 0.33, 0.0], [431.8, 3.0, 0.5, 0.95, 0.28, 0.0], [533.8, 3.5, 0.4, 1.17, 0.15, 0.0]], "hardest_pull_eV_per_Å": 0.96, "at_a_rise_of_Å": 0.4, "as_HfCl₅(ClH)(OH₃)_comes_clear": {"angle_from_the_normal_deg": 19, "kinetic_energy_of_its_sideways_motion_eV": 0.04, "kinetic_energy_of_its_rotation_and_vibration_eV": 0.18, "kinetic_energy_of_the_slab_eV": 0.08, "largest_move_of_an_atom_of_the_slab_Å": 0.72}}, "tests_of_the_method": {"The frozen removal energy in r²SCAN on a shifted 2×2 mesh": {"eV": 6.94, "difference_eV": 0.0, "difference_%": 0.0}}, "structure": {"about": "In Å, with atoms counted from 0.", "cell": [[11.87, 0.0, 0.0], [-4.945, 11.033, 0.0], [0.0, 0.0, 28.6]], "symbols": ["O", "O", "O", "O", "O", "O", "O", "O", "O", "Hf", "Hf", "Hf", "O", "O", "O", "Hf", "Hf", "Hf", "Hf", "Hf", "Hf", "O", "O", "O", "Hf", "Hf", "Hf", "O", "O", "O", "O", "O", "O", "O", "O", "O", "O", "O", "O", "Hf", "O", "Hf", "Hf", "O", "Hf", "O", "O", "O", "O", "O", "O", "Hf", "O", "Hf", "Hf", "O", "Hf", "O", "O", "O", "H", "Cl", "O", "O", "O", "Hf", "O", "Hf", "Hf", "O", "Hf", "O", "O", "O", "O", "O", "O", "Hf", "O", "Hf", "Hf", "O", "Hf", "O", "O", "O", "O", "O", "O", "Hf", "O", "Hf", "Hf", "O", "Hf", "O", "O", "O", "O", "O", "O", "Hf", "O", "Hf", "Hf", "O", "Hf", "O", "O", "O", "Cl", "H", "H", "H", "H", "Cl", "Cl", "Cl", "H", "Cl", "Cl", "Cl", "H", "Cl", "Cl", "Cl", "Cl", "H", "H", "H", "H", "H", "Cl", "Cl", "H", "H"], "positions": [[-3.286, 10.529, 2.0], [2.319, 6.852, 2.0], [7.924, 3.174, 2.0], [4.985, 4.093, 2.448], [10.59, 0.416, 2.448], [-0.62, 7.771, 2.448], [4.385, 0.5, 2.553], [5.045, 7.855, 2.553], [-1.22, 4.177, 2.553], [-1.768, 9.662, 2.904], [3.837, 5.984, 2.904], [9.442, 2.306, 2.904], [2.559, 4.306, 2.949], [8.164, 0.628, 2.949], [-3.046, 7.983, 2.949], [3.79, 2.556, 3.16], [4.451, 9.911, 3.16], [-1.815, 6.234, 3.16], [0.645, 3.773, 3.445], [6.25, 0.095, 3.445], [6.91, 7.45, 3.445], [1.771, 1.988, 3.136], [2.431, 9.343, 3.136], [8.036, 5.665, 3.136], [0.579, 0.316, 3.425], [1.239, 7.671, 3.425], [6.844, 3.994, 3.425], [5.826, 2.098, 3.943], [6.486, 9.454, 3.943], [0.221, 5.776, 3.943], [0.09, 9.564, 4.154], [5.695, 5.886, 4.154], [-0.571, 2.208, 4.154], [-2.697, 10.416, 4.492], [2.908, 6.738, 4.492], [8.513, 3.06, 4.492], [3.723, 2.885, 5.13], [1.035, 3.849, 5.496], [0.233, 0.267, 5.712], [5.486, 2.028, 6.059], [4.216, 0.424, 6.241], [0.368, 9.619, 6.279], [-2.675, 10.866, 6.471], [-1.559, 9.048, 6.562], [2.792, 3.777, 6.75], [1.724, 1.837, 7.05], [1.647, 5.614, 7.259], [4.474, 2.905, 7.628], [0.426, 10.017, 8.373], [-2.369, 11.022, 8.665], [2.376, 3.673, 8.858], [1.374, 1.735, 9.166], [0.201, 0.1, 9.432], [2.025, 5.69, 9.378], [4.516, 3.301, 9.666], [5.57, 1.43, 9.672], [-0.661, 10.867, 9.945], [-1.603, 8.96, 9.899], [3.149, 1.719, 10.356], [-4.789, 4.428, 14.032], [-3.93, 4.041, 13.675], [4.448, 3.593, 12.232], [9.335, -0.787, 5.125], [6.624, 0.164, 5.493], [5.832, -3.402, 5.728], [11.083, -1.648, 6.04], [9.835, -3.265, 6.219], [5.995, 5.912, 6.237], [2.928, 7.187, 6.439], [4.049, 5.366, 6.545], [8.384, 0.103, 6.758], [7.362, -1.837, 7.007], [7.218, 1.876, 7.261], [10.079, -0.814, 7.607], [6.109, 6.293, 8.276], [3.262, 7.343, 8.56], [8.062, -0.038, 8.889], [7.032, -1.959, 9.104], [5.84, -3.556, 9.42], [7.571, 2.01, 9.498], [10.135, -0.49, 9.649], [11.232, -2.304, 9.571], [5.028, 7.117, 9.677], [4.034, 5.324, 9.841], [8.786, -2.197, 10.411], [1.2, -1.774, 11.508], [14.957, -4.455, 5.127], [12.245, -3.514, 5.498], [11.435, -7.096, 5.739], [16.681, -5.329, 6.058], [15.432, -6.944, 6.208], [11.582, 2.245, 6.215], [8.539, 3.477, 6.495], [9.658, 1.665, 6.541], [14.008, -3.584, 6.739], [13.028, -5.541, 6.996], [12.86, -1.735, 7.244], [15.71, -4.469, 7.638], [11.592, 2.637, 8.277], [8.718, 3.555, 8.59], [13.61, -3.712, 8.817], [12.76, -5.728, 9.11], [11.396, -7.195, 9.527], [13.206, -1.713, 9.378], [15.686, -4.054, 9.678], [16.899, -5.84, 9.808], [10.66, 6.267, 14.626], [9.645, 1.492, 9.97], [14.326, -5.478, 10.429], [7.107, -5.43, 11.546], [3.775, 7.701, 13.639], [-9.168, 7.039, 13.957], [-4.563, 5.425, 14.142], [16.715, -6.639, 10.338], [14.501, -5.939, 11.285], [6.603, 6.286, 11.356], [-1.429, 10.868, 12.368], [0.456, 2.575, 11.303], [3.055, 1.757, 11.334], [1.316, 9.932, 11.297], [12.958, 5.429, 14.435], [11.307, 8.345, 15.458], [1.973, -1.445, 12.036], [10.201, 5.124, 16.59], [10.419, -0.529, 12.154], [8.316, 7.052, 14.328], [9.929, 4.276, 13.194], [10.105, 1.947, 10.699], [8.76, -1.997, 11.37], [0.355, -1.488, 11.942], [6.404, -5.388, 12.232], [7.868, -5.931, 11.93], [7.607, 2.179, 11.901], [11.218, 7.246, 12.206], [-5.527, 4.255, 13.395], [10.744, 2.838, 8.713]], "held_atoms": [0, 1, 2, 3, 4, 5, 6, 7, 8, 9, 10, 11, 12, 13, 14, 15, 16, 17, 18, 19, 20, 21, 22, 23, 24, 25, 26, 27, 28, 29, 30, 31, 32, 33, 34, 35], "kicked_atoms": [106, 120, 121, 123, 125, 126], "direction_of_the_kick": [0, 0, 1], "moves_of_over_0.2_Å_by_the_end_of_the_trial_at_1.784_eV": {"O 59": [1.46, -0.95, 1.72], "H 60": [1.29, -0.78, 2.88], "Hf 106": [-0.25, -0.39, 3.78], "O 109": [0.01, 0.43, -0.05], "Cl 110": [-0.7, -0.35, 1.07], "H 111": [-0.64, 0.19, 1.54], "H 112": [1.14, -0.94, 1.69], "Cl 120": [-0.68, 0.66, 2.61], "Cl 121": [-1.1, -0.22, 3.59], "Cl 123": [0.39, 0.09, 4.05], "Cl 125": [0.28, -0.89, 2.46], "Cl 126": [0.34, -0.93, 4.76], "H 130": [-0.1, 0.67, -0.24], "H 131": [-0.16, 0.36, 0.11], "Cl 132": [0.2, 0.4, 0.02], "Cl 133": [0.05, -0.19, -0.04], "H 134": [2.51, -1.06, 1.48]}}, "notes_on_the_results": {"doubts": ["At 1.691 eV much binding remained where the trajectory stopped, 0.31 eV (18% of the kick). That usually means that the fragment still shares charge with the slab, which r²SCAN exaggerates. Any further loss to the slab is neglected.", "At 1.784 eV much binding remained where the trajectory stopped, 0.31 eV (18% of the kick). That usually means that the fragment still shares charge with the slab, which r²SCAN exaggerates. Any further loss to the slab is neglected."]}, "run_times": ["r²SCAN relaxation in VASP (136 atoms): 726 s on 32 vCPUs (Intel Xeon).", "single point in VASP (r²SCAN), 12 runs (124 to 136 atoms): 100 to 1,613 s each on 32 vCPUs (AMD EPYC, Intel Xeon).", "single points of a free atom or molecule in VASP, in several spin states (r²SCAN), 9 runs (6 to 12 atoms): 236 to 420 s each on 16 vCPUs (AMD EPYC, Intel Xeon).", "a leg of a r²SCAN trajectory in VASP, 35 runs (136 atoms): 476 to 5,229 s each on 32 vCPUs (AMD EPYC, Intel Xeon).", "single points in VASP (r²SCAN, r²SCAN+rVV10, PBEsol, RPBE), 2 runs (130 to 136 atoms): 409 to 549 s each on 32 vCPUs (AMD EPYC, Intel Xeon).", "single points of a free atom or molecule in VASP, in several spin states (r²SCAN, r²SCAN+rVV10, PBEsol, RPBE) (6 atoms): 753 s on 16 vCPUs (Intel Xeon).", "r²SCAN single point in VASP, with Bader's charges by critic2 (136 atoms): 193 s on 32 vCPUs (AMD EPYC).", "single points in VASP (r²SCAN, HSE06), 2 runs (130 to 136 atoms): 1,159 to 3,442 s each on 32 vCPUs (AMD EPYC, Intel Xeon).", "single points of a free atom or molecule in VASP, in several spin states (r²SCAN, HSE06) (6 atoms): 736 s on 16 vCPUs (AMD EPYC)."]}